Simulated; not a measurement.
{"formula": "BaSr2Al5", "space_group": "P6_3/mmc", "property": "Bader charges", "method": {"name": "r²SCAN, with Bader's analysis of the density", "program": "our DFT code", "known_error": "In our tests on over 100 crystals, our DFT code's and VASP's mean charges of an element differed by 0.01 e in the median, and by about 0.3 e at most, in perchlorates, where our DFT code's match a calculation with all the electrons."}, "notes": ["Sites are numbered by element in the order of the structure's list, and are given only where an element's atoms differ by 0.05 e or more.", "A Bader charge is not an oxidation state: in a salt it's usually smaller, and in an alloy it also counts how the atoms share the space.", "Our own script averages the atoms' charges, and gives any maximum of the density on a bond between two like atoms of a non-metal or metalloid to those atoms.", "Electrons between the atoms, as in an electride, count as an atom's unless the density has a maximum there."], "values": {"mean_charges_e": {"Ba": 1.14, "Sr": 1.24, "Al": -0.72}, "charges_of_unlike_sites_e": {"Al1": -1.04, "Al2": -0.51}, "mean_basin_volumes_Å3": {"Ba": 30.9, "Sr": 20.9, "Al": 29.1}}, "structure": {"cell": {"a": 5.884, "c": 14.542}, "sites": [["Ba", "2a", 0, 0, 0], ["Sr", "4f", "1/3", "2/3", 0.1267], ["Al", "4f", "1/3", "2/3", 0.6081], ["Al", "6h", 0.8398, 0.6796, 0.25]], "relaxed_in": "r²SCAN", "starting_structure": "a calculated one, made by putting other elements into a structure from the Materials Project or the Crystallography Open Database and relaxing it with the learned potential PET-OMat"}, "ground_state": {"method": "r²SCAN", "program": "our DFT code", "energy_above_hull_meV_per_atom": 0, "magnetic_order": "none"}, "run_times": {"this_property": ["Our DFT code, r²SCAN single point with Bader charges (16 atoms, 324 k-points): 13 s on 16 vCPUs (AMD EPYC)."]}}